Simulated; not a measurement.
{"formula": "Ba2Sr6IrPd", "space_group": "Fm-3m", "property": "magnetic moments under pressure", "method": {"name": "r²SCAN, from cells of slightly less and more volume with the shape and atoms relaxed, at 0 K", "program": "dft", "known_error": "In our tests of r²SCAN on three strongly magnetic metals, the net moment's fall with pressure was within 12% of the measured one in two of them, but three times too small in YFe₂, and in 29 crystals whose d ln m/d ln V was 1 or more, another meta-GGA found no magnetic order in half, and typically differed by a factor of two in the rest."}, "notes": ["The values leave out spin–orbit coupling."], "caution": "Some of these results are doubtful; see the notes after them.", "structure": {"cell": {"a": 12.201}, "sites": [["Ba", "8c", 0.25, 0.25, 0.25], ["Sr", "24e", 0.2445, 0, 0], ["Ir", "4a", 0, 0, 0], ["Pd", "4b", 0.5, 0.5, 0.5]], "relaxed_in": "r²SCAN", "starting_structure": "a calculated one from the Alexandria database"}, "values": {"log_moment_slope_with_log_volume": null, "hydrostatic_bulk_modulus_GPa": 20.1}, "ground_state": {"method": "r²SCAN", "program": "dft", "energy_above_hull_meV_per_atom": 58, "magnetic_order": "ferromagnetic", "kind_of_order_is_decided_in_this_method": false}, "notes_on_the_results": {"notes": ["With 2% less and more volume (steps of 0.02 in ln V), and the shape and atoms relaxed, in the same magnetic order, the pressure changes by +0.41 and −0.39 GPa, which is a bulk modulus of 20.1 GPa.", "The integral of the spin density's size, which is 0.28 μB per atom, changes by −4.03% when squeezed and by +1.80% when stretched. Those make no single slope, as where the spin state changes. The squeezed side alone gives a d ln m/d ln V of 2.01 and the stretched side 0.90, and neither counts as a result.", "Its elastic constants didn't settle whether the structure is mechanically stable, and these results are for it with its symmetry kept.", "The remaining notes are on the crystal's structure and ground state.", "The magnetic order is undecided, since a rougher run with opposed spins, which are slight within the atomic spheres, ended near or below parallel spins and wasn't followed up. DFT often gives a metal weak moments that the real one lacks, so this one's may not be real."]}, "run_times": {"this_property": ["r²SCAN relaxation in a fixed cell, 3 runs (10 atoms, 6×6×6 k-mesh, spin-polarised): from 22 s (2 steps) to 53 s (3 steps) on 16 vCPUs (Intel Xeon), summing to 1.9 min."]}}